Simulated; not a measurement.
{"formula": "Ba2Sr2Bi2Se", "space_group": "I4/mmm", "property": "relaxed structure and formation energy", "method": {"name": "r²SCAN+rVV10", "program": "our DFT code"}, "notes": ["A learned potential took the relaxation's first steps, and DFT finished it. No distortion of lower symmetry was looked for, except any that an order of spins or orbitals brings, so the crystal may be unstable against one.", "The values with spin–orbit coupling rest on a further run, with no atom moved. All the others leave it out. In our tests on six compounds, our DFT code and VASP differed by 0.01 eV per atom on average in the coupling's effect on the formation energy.", "The hull is built from a list of measured and predicted phases of these elements, in the same method. Most of those were relaxed by a learned potential and then loosely by DFT, which in a few left the potential's cell as it was.", "Without spin–orbit coupling, which lowers free atoms of Tl, Pb, Bi and Po, the cohesive energy is too high.", "Our list of phases has no other structure of this formula, so none was compared.", "Its two gaps alone don't show whether spin–orbit coupling has inverted the bands.", "Without spin–orbit coupling, the gap in r²SCAN+rVV10 of a compound of Pb, Bi or Po can be far wider than the real one, as it is in PbTe and Bi₂Te₃.", "With spin–orbit coupling a gap in r²SCAN+rVV10 is usually too narrow, unless the bands are inverted, so it needn't be nearer the real one than the gap without."], "values": {"formation_energy_eV_per_atom": -1.419, "energy_above_hull_meV_per_atom": 89, "cohesive_energy_eV_per_atom": 3.72, "band_gap_eV": 0.78, "gap_is_direct": false, "least_direct_gap_eV": 0.93, "density_g_per_cm3": 5.38, "volume_Å3_per_atom": 41.78, "magnetic_order": "none", "formation_energy_with_spin_orbit_eV_per_atom": -1.403, "band_gap_with_spin_orbit_eV": 0.39, "least_direct_gap_with_spin_orbit_eV": 0.49, "dimensions_of_bonding": 3, "is_polar": false, "nearest_neighbours_Å": {"Sr–Se": 2.82, "Ba–Se": 3.27, "Ba–Bi": 3.53}, "neighbours": {"Ba": "1 Se at 3.27 Å and 5 Bi (1 at 3.53 and 4 at 4.09 Å)", "Sr": "2 Se at 2.82 Å (180° apart) and 4 Bi at 3.69 Å", "Bi": "5 Ba (1 at 3.53 and 4 at 4.09 Å) and 4 Sr at 3.69 Å", "Se": "4 Sr at 2.82 Å and 2 Ba at 3.27 Å [SeSr₄Ba₂ octahedron]"}, "shortest_distances_of_other_pairs_Å": {"Sr–Sr": 3.99}, "lowest_mixture_of_other_formulas": [{"formula": "Ba3Bi2", "space_group": "I-42d", "share_of_atoms": 0.476, "formation_energy_eV_per_atom": -1.177, "structure_is_by_analogy": true}, {"formula": "SrSe", "space_group": "Fm-3m", "share_of_atoms": 0.286, "formation_energy_eV_per_atom": -2.388, "structure_is_from": "the Materials Project"}, {"formula": "Sr3Bi2", "space_group": "R-3", "share_of_atoms": 0.238, "formation_energy_eV_per_atom": -1.116, "structure_is_by_analogy": true}], "energy_above_that_mixture_meV_per_atom": 89}, "structure": {"cell": {"a": 5.645, "c": 18.354}, "sites": [["Ba", "4e", 0, 0, 0.178], ["Sr", "4c", 0, 0.5, 0], ["Bi", "4e", 0, 0, 0.3706], ["Se", "2a", 0, 0, 0]], "relaxed_in": "r²SCAN+rVV10", "before_relaxation": {"source": "a calculated one from the Alexandria database", "space_group": "I4/mmm", "cell": {"a": 5.708, "c": 18.546}, "sites": [["Ba", "4e", 0, 0, 0.1781], ["Sr", "4c", 0, 0.5, 0], ["Bi", "4e", 0, 0, 0.3706], ["Se", "2a", 0, 0, 0]]}}, "notes_on_the_results": {"notes": ["The formation energy is relative to bcc Ba, fcc Sr (ferromagnetic in r²SCAN+rVV10, unlike the real metal; the moments lower that metal by about 8 meV per Sr atom), rhombohedral Bi and trigonal Se.", "No moments survive from a start with parallel spins.", "The band gap is indirect, from a point near k = (0.06, 0.05, 0) to the zone-boundary point k = (0, 0, 1). The least direct gap lies at Γ. Here k is in the reciprocal axes of the conventional cell."], "on_the_method": {"known_error": "On compounds with a large volume per atom in our tests, it missed measured formation enthalpies by 0.06 eV per atom and volumes by 1.7% on average. Its competing phases and elements may have used any of our builds. Put on one zero, their energies agreed within 0.13 meV per atom in nine of ten, but about one magnetic run in fifty ended in another state."}}, "run_times": {"relaxation_and_ground_state": ["The learned potential PET-MAD, first guess at the structure, which DFT may not use (7 atoms): 10 s on 4 vCPUs (AMD EPYC).", "Our DFT code, r²SCAN+rVV10 single point, 2 runs (7 atoms): 9 s (75 k-points) and 13 s (32 k-points, spin-polarised) on 4 vCPUs (AMD EPYC).", "Our DFT code, r²SCAN+rVV10 relaxation (7 atoms, 75 k-points, 7 steps): 21 s on 4 vCPUs (AMD EPYC).", "Our DFT code, r²SCAN+rVV10 relaxation (7 atoms, 147 k-points, 2 steps): 6 s on 16 vCPUs (AMD EPYC).", "Our DFT code, r²SCAN+rVV10 single point with band energies, 4 runs (7 atoms, 72 k-points): from 8 s (bands at 6 k-points) to 18 s (bands at 59 k-points) on 4 vCPUs (AMD EPYC), summing to 51 s.", "Our DFT code, r²SCAN+rVV10+SOC single point with band energies, 2 runs (7 atoms, 75 k-points): 9 s (bands at 9 k-points) and 11 s (with a search for the band edges over many further k-points) on 16 vCPUs (AMD EPYC).", "Together these used 14 vCPU-minutes."]}}